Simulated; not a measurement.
{"material": "amorphous C₆₀Si₄₀ at 2.815 g/cm³", "nominal_atomic_percent": {"C": 60.0, "Si": 40.0}, "how_its_cells_were_made": "Learned potentials (NEPs) cooled 6 melts of about 100 atoms (starting temperature 4000 to 4300 K) at 9.1 to 570 K/ps, at the stated density. Of several coolings of each, the amorphous one of lowest energy was annealed by the learned potential PET-MAD. The amorphous ones were 6 from the NEP fitted to PBEsol. VASP, in r²SCAN+rVV10 without spin, then relaxed each glass's atoms at 0 K. Springs hindered gas molecules from forming while it was hot. The density is an input. So fast a quench leaves far more dangling bonds than a real film has, and the composition may really crystallise or unmix.", "cell": "Number 3 of 6. One cell's values scatter about the glass's.", "atoms_in_the_cell": {"C": 60, "Si": 40}, "structure": {"method": "A learned potential's quench, last relaxed in r²SCAN+rVV10 by our DFT code.", "cubic_cell_side_angstrom": 10.284, "positions_angstrom": {"C": [[7.86, 8.91, 7.86], [6.92, 10.02, 7.91], [8.95, 3.35, 0.11], [3.74, 6.86, 4.96], [9.44, 2.13, 7.85], [2.97, 9.55, 8.9], [7.37, 3.46, 0.17], [5.67, 10.01, 8.78], [5.74, 3.69, 7.39], [8.92, 6.65, 8.31], [1.3, 4.16, 8.7], [4.5, 9.49, 3.51], [2.87, 0.22, 1.3], [0.27, 0.07, 2.94], [5.01, 8.56, 0.56], [8.01, 7.8, 8.73], [5.15, 2.11, 2.33], [0.24, 8.94, 3.12], [7.39, 4.56, 2.87], [5.54, 6.8, 2.84], [2.06, 7.54, 0.92], [4.27, 7.25, 7.68], [7.9, 3.25, 5.61], [1.49, 8.11, 3.53], [2.18, 0.82, 6.07], [0.96, 2.5, 1.29], [2.46, 9.74, 5.99], [7.74, 6.62, 0.64], [8.8, 0.41, 10.22], [0.66, 2.54, 5.15], [6.49, 8.54, 5.31], [0.22, 8.53, 7.85], [1.99, 4.52, 5.72], [0.82, 3.99, 4.96], [4.23, 2.25, 9.68], [7.92, 9.18, 2.68], [10.09, 4.75, 4.37], [6.74, 5.99, 5.67], [4.26, 4.33, 7.33], [9.0, 6.93, 3.56], [2.41, 1.64, 7.34], [8.4, 5.24, 8.31], [5.76, 9.97, 0.2], [2.04, 6.3, 0.32], [2.39, 5.02, 1.04], [8.45, 2.08, 2.7], [1.03, 6.94, 4.41], [5.54, 1.16, 5.42], [2.51, 7.7, 2.34], [10.16, 6.21, 4.17], [8.66, 0.28, 5.48], [4.99, 4.02, 4.45], [1.84, 1.77, 4.98], [10.24, 7.06, 8.2], [9.22, 8.32, 3.07], [7.82, 7.85, 10.14], [3.15, 4.86, 2.26], [5.41, 5.62, 10.02], [2.83, 1.88, 3.86], [2.66, 7.01, 7.52]], "Si": [[6.02, 2.84, 5.66], [1.72, 1.16, 2.43], [3.86, 0.87, 8.47], [3.69, 6.43, 3.06], [6.78, 10.28, 5.96], [8.6, 3.64, 3.9], [7.34, 4.66, 6.79], [9.66, 3.79, 8.72], [8.51, 5.83, 2.12], [9.18, 8.96, 6.48], [7.99, 7.35, 5.26], [6.88, 2.97, 1.98], [1.49, 6.09, 8.79], [3.83, 4.81, 5.55], [7.59, 9.52, 0.76], [3.76, 9.03, 1.92], [4.52, 1.15, 0.85], [7.17, 5.16, 9.85], [1.95, 9.33, 0.14], [2.06, 8.77, 7.52], [7.94, 1.23, 8.71], [4.6, 1.01, 3.89], [4.52, 8.58, 9.01], [3.02, 8.79, 4.53], [4.62, 5.68, 8.5], [5.31, 7.26, 6.01], [2.15, 3.44, 0.04], [6.05, 2.72, 9.05], [0.0, 4.29, 1.27], [6.13, 8.54, 3.51], [9.47, 1.85, 1.06], [6.18, 5.38, 3.92], [5.81, 6.89, 0.99], [2.09, 6.41, 5.8], [3.88, 3.35, 3.06], [0.78, 1.33, 8.28], [9.26, 2.0, 6.01], [2.45, 3.55, 7.31], [8.8, 0.43, 3.51], [10.27, 9.8, 9.4]]}}, "density": {"method": "It's an input.", "g_per_cm3": 2.81}, "pressure": {"method": "The static pressure at that density, in r²SCAN+rVV10 by our DFT code.", "known_error": "It was within 1.5 GPa of VASP's in 19 films. It depends on the quench, and isn't a prediction of a deposited film's stress.", "gpa": -4.7}, "thermal_conductivity": {"method": "Calculated by the harmonic theory of Allen and Feldman, in r²SCAN+rVV10 without spin, by our plane-wave PAW DFT code. That relaxed the cell's atoms again at its volume, to 0.003 eV/Å, and found its force constants by perturbation theory, at 500 eV and the k-point (¼, ¼, ¼). They were interpolated to 4×4×4 wavevectors. The long-ranged forces of the Born charges are left out in this cell, where the filled and empty levels at that k-point, which may be a defect's, lie within 0.5 eV, and the levels there are smeared by 0.05 eV. A mode's diffusivity sums its couplings to the others by the heat flux, and we gave that sum's delta function a Gaussian's standard deviation of 1.9 meV, which is four spacings of the lower half of the modes. The modes have Bose–Einstein statistics, and the structure is frozen at every temperature. Anharmonicity, the long free paths of sound waves, any electrons' heat and a film's interfaces are left out.", "known_error": "It failed its check, and can read far too low. For 17 films of silicon nitride, silicon and carbon at room temperature, it gave a median 0.7 of the measured value, and 0.4 to 1.0 for eight in ten. It told them apart no better than one constant does. Hydrogenated silicon came out at a third of the measured value, and a bulk diamond-like carbon at under a tenth. Three carbon films read 0.8 to 1.5 at room temperature, and 0.4 to 0.9 at 100 K.", "cautions": ["Some of these results are doubtful; see the notes after them."], "at_300_k_w_per_m_k": 1.37, "along_x_y_and_z_at_300_k_w_per_m_k": [1.24, 1.58, 1.29], "by_temperature_w_per_m_k": {"100 K": 0.523, "150 K": 0.854, "200 K": 1.09, "250 K": 1.26, "300 K": 1.37, "400 K": 1.51, "500 K": 1.58, "600 K": 1.63}, "notes_on_the_results": {"cautions": ["In this cell, halving or doubling the Gaussian changes the value at 300 K by 12%.", "In this cell, halving or doubling the Gaussian changes the value at 100 K by 26%."]}}, "run_times": ["r²SCAN+rVV10 relaxation, perturbation theory and Allen–Feldman sums in our DFT code (100 atoms): 448 s on 16 vCPUs (AMD EPYC)."]}